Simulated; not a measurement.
{"material": "amorphous Sb₂₃Se₇₇", "nominal_atomic_percent": {"Sb": 23.0, "Se": 77.0}, "how_its_cells_were_made": "A learned potential (a NEP) cooled 6 melts of about 100 atoms (starting temperature 1200 K) at 0.7 K/ps, under 0.3 GPa, and another, PET-MAD, annealed them. VASP, in r²SCAN+rVV10 without spin, then relaxed each glass's atoms and volume at 0 K. The melts were cooled under a load, which was chosen to bring six trial glasses near their measured densities. So fast a quench leaves more disorder than a real glass has, and the composition may really crystallise or unmix.", "cell": "Number 1 of 6. One cell's values scatter about the glass's.", "atoms_in_the_cell": {"Sb": 22, "Se": 75}, "structure": {"method": "A learned potential's quench, last relaxed in r²SCAN+rVV10 by our DFT code.", "cubic_cell_side_angstrom": 14.323, "positions_angstrom": {"Sb": [[4.82, 3.34, 11.42], [1.28, 5.19, 11.5], [10.31, 12.08, 7.81], [1.2, 14.06, 13.94], [3.31, 10.63, 4.49], [3.67, 7.5, 9.84], [3.67, 12.82, 7.6], [0.66, 3.69, 4.4], [1.09, 3.35, 0.43], [6.13, 10.84, 1.46], [11.73, 6.2, 11.37], [7.71, 1.47, 6.53], [2.61, 6.21, 6.53], [10.47, 3.18, 13.15], [14.24, 8.76, 9.92], [3.98, 11.98, 12.39], [7.33, 6.38, 12.23], [3.99, 4.94, 2.62], [0.27, 12.45, 6.04], [10.31, 9.29, 12.72], [8.37, 0.53, 10.18], [8.4, 10.97, 4.59]], "Se": [[8.13, 2.96, 3.0], [12.69, 0.98, 4.15], [7.78, 11.02, 13.75], [9.04, 2.39, 8.54], [10.36, 12.52, 5.17], [2.82, 4.97, 9.33], [12.47, 10.14, 7.8], [3.26, 3.61, 4.77], [1.85, 8.0, 11.67], [12.92, 9.01, 12.32], [10.4, 11.89, 10.78], [3.47, 7.79, 4.38], [6.17, 7.05, 7.22], [14.23, 11.94, 2.27], [12.7, 8.73, 1.36], [5.81, 4.72, 7.53], [13.63, 2.86, 7.97], [9.85, 7.93, 2.87], [3.54, 5.07, 12.94], [6.36, 12.62, 4.98], [9.46, 8.95, 10.24], [0.86, 1.5, 2.18], [5.33, 14.08, 12.79], [12.86, 4.19, 0.49], [3.16, 1.27, 11.82], [11.92, 3.52, 6.52], [13.94, 1.32, 12.57], [6.05, 14.15, 1.56], [6.12, 8.69, 12.27], [5.82, 7.48, 4.9], [2.63, 13.37, 5.16], [12.13, 7.16, 2.96], [12.62, 12.4, 10.29], [12.34, 10.71, 2.71], [4.65, 10.55, 6.73], [9.24, 12.45, 0.63], [2.12, 8.45, 7.95], [12.09, 13.95, 8.55], [13.24, 6.22, 13.63], [1.28, 12.19, 8.42], [6.49, 8.27, 1.87], [0.85, 1.87, 6.5], [0.86, 10.08, 5.04], [1.52, 12.19, 11.98], [5.38, 7.09, 0.18], [8.63, 6.74, 9.92], [8.17, 3.16, 11.64], [4.44, 10.74, 10.12], [8.38, 9.86, 7.03], [7.11, 3.93, 5.66], [1.5, 5.45, 2.01], [11.73, 8.93, 5.95], [10.84, 0.62, 12.77], [8.73, 6.34, 4.12], [7.71, 5.12, 2.26], [11.75, 3.62, 10.96], [13.5, 6.35, 9.38], [13.27, 13.0, 0.33], [11.12, 1.37, 5.9], [10.45, 3.17, 2.32], [9.75, 7.95, 6.75], [7.95, 13.1, 8.15], [4.12, 2.82, 0.95], [6.77, 10.11, 10.3], [3.92, 0.76, 2.1], [8.82, 0.23, 14.01], [0.22, 5.98, 5.78], [1.08, 2.26, 10.91], [7.29, 14.3, 3.58], [6.53, 2.82, 13.37], [5.73, 0.66, 9.84], [3.84, 10.62, 0.26], [11.29, 1.02, 2.24], [5.35, 1.58, 7.68], [9.48, 6.91, 13.63]]}}, "density": {"method": "The volume that VASP's r²SCAN+rVV10 gave after the learned potential's quench.", "known_error": "It was about 4% under the measured density in 32 chalcogenide glasses and films.", "g_per_cm3": 4.86}, "thermal_conductivity": {"method": "Calculated by the harmonic theory of Allen and Feldman, in r²SCAN+rVV10 without spin, by our plane-wave PAW DFT code. That relaxed the cell's atoms again at its volume, to 0.003 eV/Å, and found its force constants by perturbation theory, at 300 eV and Γ. They were interpolated to 4×4×4 wavevectors. The long-ranged forces of the Born charges are left out in this cell, where the filled and empty levels at that k-point, which may be a defect's, lie within 0.5 eV, and the levels there are smeared by 0.05 eV. A mode's diffusivity sums its couplings to the others by the heat flux, and we gave that sum's delta function a Gaussian's standard deviation of 0.35 meV, which is four spacings of the lower half of the modes. The modes have Bose–Einstein statistics, and the structure is frozen at every temperature. Anharmonicity, the long free paths of sound waves, any electrons' heat and a film's interfaces are left out.", "known_error": "It usually reads low, and it failed its check on changes. For about 35 chalcogenide glasses and films at room temperature, it gave a median of about 0.75 of the measured value, and 0.6 to 1.15 for eight in ten. Most bulk selenides read about 0.7, as did Ge₂Sb₂Te₅, the best-measured film, while one laboratory's films and two Te-rich glasses mostly read high. It followed the changes among bulk Ge–Ga–Se glasses, but among like tellurides it did worse than assuming none. Other temperatures are unchecked, and many such glasses soften or crystallise below 600 K.", "cautions": ["Some of these results are doubtful; see the notes after them."], "at_300_k_w_per_m_k": 0.147, "along_x_y_and_z_at_300_k_w_per_m_k": [0.155, 0.156, 0.131], "by_temperature_w_per_m_k": {"100 K": 0.135, "150 K": 0.142, "200 K": 0.145, "250 K": 0.146, "300 K": 0.147, "400 K": 0.148, "500 K": 0.148, "600 K": 0.148}, "notes_on_the_results": {"cautions": ["In this cell, some interpolated modes away from Γ are imaginary, and are left out."]}}, "run_times": ["r²SCAN+rVV10 relaxation, perturbation theory and Allen–Feldman sums in our DFT code (97 atoms): 927 s on 16 vCPUs (AMD EPYC)."]}